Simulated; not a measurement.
{"material": "amorphous Si₁O₀.₈N₀.₈ on InGaP₂", "family": "amorphous insulators on silicon, germanium and other cubic channels", "design": {"channel": "InGaP2", "host": "Si", "guest": null, "share": 0.1, "nitrogen": 0.5}, "what": "band alignment of amorphous Si₁O₀.₈N₀.₈ and InGaP₂(001), as the mean of 10 stacks", "method": "A stack is periodic, with two abrupt interfaces on InGaP₂(001), and has no native oxide, interlayer, hydrogen or fixed charge. Both of the channel's faces end in Ga and In. The insulator has just enough extra anions to take the electrons of the faces' cut bonds. The channel is an unstrained, ordered cell of eight atoms, and not a random alloy. The insulator was melted and quenched between the faces by the learned potential PET-MAD, with every mass set to 25 u, under restraints that keep the channel whole, its back bonds free of anions, the anions apart and the film unpolarised. Then r²SCAN relaxed it for up to about eight steps at one k-point, with the channel's inner planes held, and lined up the two sides by the potentials at their atoms. The insulator's edges are medians over 5 cells of the glass alone, which PET-MAD quenched and r²SCAN relaxed. They are from PBE0 with 1/ε∞ of exact exchange, in one snapshot of PET-MAD's zero-point and 300 K vibrations. The channel's edges are HSE06's at r²SCAN's lattice, with the valence edge raised as spin–orbit coupling raises r²SCAN's. The code is our DFT code, but for the channel's lattice and spin–orbit shift and the glass's ε∞, which are VASP's. The optical permittivity is from r²SCAN in VASP.", "check_against_measurements": {"summary": "This method failed its check, against internal photoemission from one group on 12 channels and photoemission from seven groups on silicon. Between channels, a change in the insulator's conduction edge over the channel's valence edge was 0.68 eV off (root mean square), where 0.5 was allowed and predicting no change gives 0.70. A change of insulator was 0.69 eV off for electrons, against 0.64, and 0.87 for holes, against 0.92. Without silica, both were about twice as far off as predicting no change. Against internal photoemission, the conduction edges of insulators other than silica lay 0.5 eV too low on silicon, on average, and 0.5 eV too high on germanium. Barriers for holes were 0.7 eV too high on average, and Al₂O₃'s and HfO₂'s on silicon 0.9 to 2.3 eV too high. Nine of the alloy channels weren't compared, SiGe among them. The channel's gap, which the barrier for electrons subtracts, is unchecked, as are the density, the permittivity and the bonds.", "properties": {}}, "caveats": ["The potential feels no long-range field, and it sets where the ions near the interface end up, and so the interface's dipole. Melting eight pairs again in r²SCAN moved their mean barriers by up to 0.7 eV, and the standard errors leave that out.", "A stack has a gap if r²SCAN gives it over 0.3 eV at its one k-point. The others are averaged in, and the mean is unsound if they are the majority.", "By our own rule, a cell is partly crystallised if its cations' strongest Bragg peak is over half a perfect crystal's. Glassy ones have 0.15 to 0.4 of it, and some lie between.", "The hybrid's gaps of these glasses can miss those of real films by about 2 eV either way. Silica's is 9.9 eV against a measured 8.9 (Afanas'ev and Stesmans, 2000)."], "percent_of_stacks_with_a_gap": 60.0, "channel_gap_ev": 1.741, "values": {"electron_barrier_ev": 2.979, "hole_barrier_ev": 1.707, "insulator_gap_ev": 6.428, "density_g_cm3": 2.489, "optical_permittivity": 2.884}, "standard_errors_of_sampling": {"electron_barrier_ev": 0.185, "hole_barrier_ev": 0.206, "insulator_gap_ev": 0.047, "density_g_cm3": 0.036, "optical_permittivity": 0.039}, "standard_deviation_between_stacks_ev": 0.515, "with_the_glass_edges_from": {"r2scan": {"electron_barrier_ev": 2.13, "hole_barrier_ev": 0.05}, "hse06": {"electron_barrier_ev": 2.394, "hole_barrier_ev": 0.733}, "dielectric_dependent_pbe0_at_rest": {"electron_barrier_ev": 3.053, "hole_barrier_ev": 1.626}}, "partly_crystallised_but_counted_with_the_rest": {"stacks": "0 of 10", "cells_of_the_glass": "0 of 5"}, "definitions": "The barrier for holes is the channel's valence edge less the insulator's, and that for electrons is the insulator's conduction edge less the channel's. By our own rule, the glass's valence edge passes over one filled level for every 20 anions, which in oxides usually puts it 0.2 to 0.7 eV under the highest, and with nitrogen can put it further. Its conduction edge passes over up to as many empty levels that are spread over fewer than ten atoms.", "run_times": ["r²SCAN and HSE06 on the channel's crystal in our DFT code (8 atoms): 85 s on 16 vCPUs (Intel Xeon).", "melt, quench and vibrations of the glass with PET-MAD, 6 runs (125 atoms): 1,807 to 3,124 s each on 4 vCPUs (AMD EPYC).", "r²SCAN relaxation of the glass in our DFT code, 5 runs (125 atoms): 89 to 434 s each on 16 vCPUs (AMD EPYC).", "levels of the glass in our DFT code, once with HSE06 and twice with dielectric-dependent PBE0, 5 runs (125 atoms): 281 to 481 s each on 16 vCPUs (AMD EPYC, Intel Xeon).", "r²SCAN relaxation of the glass in our DFT code, with no result: 279 s on 16 vCPUs (AMD EPYC).", "melt and quench of the insulator on the channel with PET-MAD, 10 runs (259 atoms): 778 to 1,997 s each on 16 vCPUs (AMD EPYC, Intel Xeon).", "r²SCAN relaxation of the stack in our DFT code, 10 runs (259 atoms): 233 to 857 s each on 16 vCPUs (AMD EPYC, Intel Xeon)."]}